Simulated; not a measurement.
{"formula": "Mg3CdO4", "space_group": "Pmmm", "property": "band gap under pressure", "method": {"name": "r²SCAN, from cells of slightly less and more volume with the shape and atoms relaxed, at 0 K", "program": "dft", "known_error": "In our tests of r²SCAN on nine mostly stiff crystals without moments, the gap's dE/d ln V was on average 1.0 eV from the measured one and its dE/dP 7 meV per GPa, though a soft crystal's error per GPa can be many times that."}, "notes": ["The remaining notes are on the crystal's structure and ground state.", "The gap in r²SCAN is typically 20 to 30% too narrow, by our tests."], "caution": "The crystal's structure or ground state is in some doubt; see the notes after the results.", "structure": {"cell": {"a": 3.06, "b": 4.381, "c": 6.207}, "sites": [["Mg", "1a", 0, 0, 0], ["Mg", "2t", 0.5, 0.5, 0.2396], ["Cd", "1c", 0, 0, 0.5], ["O", "1e", 0, 0.5, 0], ["O", "1g", 0, 0.5, 0.5], ["O", "2s", 0.5, 0, 0.2234]], "relaxed_in": "r²SCAN", "starting_structure": "a calculated one from the Open Quantum Materials Database"}, "values": {"gap_slope_with_pressure_meV_per_GPa": 27.9, "gap_slope_with_log_volume_eV": -4.47, "least_direct_gap_slope_with_log_volume_eV": -6.52, "hydrostatic_bulk_modulus_GPa": 160}, "ground_state": {"method": "r²SCAN", "program": "dft", "energy_above_hull_meV_per_atom": 83, "band_gap_eV": 2.57, "magnetic_order": "none"}, "notes_on_the_results": {"notes": ["With 2% less and more volume (steps of 0.02 in ln V), and the shape and atoms relaxed, the pressure changes by +3.33 and −3.06 GPa, which is a bulk modulus of 160 GPa. Each 1% of volume changes a by 0.34%, b by 0.34% and c by 0.32%.", "The r²SCAN gap changes by +90 meV when squeezed and by −89 meV when stretched, so dE/d ln V is −4.47 eV and dE/dP is 27.9 meV per GPa.", "The least direct gap changes by +132 meV when squeezed and by −129 meV when stretched, so its dE/d ln V is −6.52 eV and its dE/dP is 40.8 meV per GPa.", "The remaining notes are on the crystal's structure and ground state.", "Another structure of this formula, one built by analogy with a form of Ca₃CdO₄, in space group Cmmm, lies 6 meV per atom below the crystal."]}, "run_times": {"this_property": ["r²SCAN relaxation in a fixed cell, 6 runs (8 atoms, 432 k-points): from 5 s (1 step) to 12 s (4 steps) on 16 vCPUs (AMD EPYC), summing to 48 s.", "r²SCAN single point with band energies, 3 runs (8 atoms, 108 k-points, bands at 79 k-points): 6 to 7 s each on 4 vCPUs (AMD EPYC), summing to 20 s.", "Together these used 14 vCPU-minutes."]}}